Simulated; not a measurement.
{"formula": "NbSe0.5S1.5", "space_group": "P6_3/mmc", "property": "random alloy", "of": {"alloy": "Nb(Se1-xSx)2", "x": 0.75}, "method": {"name": "r²SCAN+rVV10 on a special quasirandom cell of 60 atoms, at 0 K and without the entropy of mixing", "program": "The DFT code, and icet 4.0 for the arrangement", "known_error": "We have no test on such alloys, and in our tests on eight alloys of two metals, the mixing energy missed the measured or fitted one by 17 meV per atom on average, and by 48 in Cu–Au."}, "notes": ["In our tests on metals, r²SCAN made strong magnets' moments 14% too large on average, and gave moments to many that have no magnetic order, which can also shift a mixing energy.", "Without a U, r²SCAN's gap in a compound with moments on an open d shell can be several times too narrow, or missing.", "The distances are means over each shared site's 3 nearest atoms.", "The formation energy is relative to bcc Nb, orthorhombic S₈ and trigonal Se."], "values": {"mixing_energy_meV_per_atom": 1.7, "interaction_parameter_eV_per_shared_site": 0.013, "formation_energy_eV_per_atom": -1.17, "net_spin_moment_μB_per_atom": 0.26, "mean_sizes_of_spin_moments_in_atomic_spheres_μB": {"Nb": 0.42}, "density_g_per_cm3": 4.91, "volume_Å3_per_atom": 20.34, "volume_above_vegards_law_percent": 0.6, "mean_nearest_neighbour_distances_Å": {"Nb–Se": 2.61, "Nb–S": 2.48}}, "structure": {"cell": {"a": 3.378, "c": 12.347}, "sites": [["Nb", "2b", 0, 0, 0.25], [{"Se": 0.25, "S": 0.75}, "4f", "1/3", "2/3", 0.1218]], "relaxed_in": "r²SCAN+rVV10", "starting_structure": "one between the relaxed NbSe2 and NbS2, both begun in the structure of NbSe2, which is a measured one from the Crystallography Open Database"}, "ground_state": {"method": "r²SCAN+rVV10", "program": "dft", "energy_above_hull_meV_per_atom": 10}, "notes_on_the_results": {"notes": ["The cell has no gap in r²SCAN+rVV10, so HSE06 wasn't run.", "By a learned potential, NbS2 would distort in this structure and gain 2 meV per atom. Its energy and volume leave that out, while the alloy's cell was free to distort, so the mixing energy may be too low, and the departure from Vegard's law may be the distortion's.", "Among measured and predicted phases the hull is of Nb25S48 (Cm), Nb3S5 (P1) and NbSe3 (P2_1/m), and lies 8 meV per atom below the end members in this structure, from which the mixing energy is taken.", "The mixing energy takes the end members on the cell's own k-points, and would be 1.7 meV per atom with them on their usual meshes. In our tests on small cells of metals, the k-points left errors of up to 4 meV per atom in the mixing energy.", "The cell's spins were started in the ferromagnetic order that was found for NbSe2. Another cell, which was started in NbS2's order, gave a mixing energy of 4.3 meV per atom, at x = 0.75. No other start was tried, so a lower state may exist, and a real alloy's spins may be disordered. The mixing energy is taken from each end member's own lowest state, which for NbS2 is antiferromagnetic.", "The structure is the supercell's average, in NbSe2's symmetry, and the atoms lie up to 0.17 Å from its sites. A learned potential took the relaxation's first steps, and DFT finished it."]}, "run_times": {"this_property": ["r²SCAN+rVV10 single point, 7 runs (6 atoms): from 6 s (363 k-points, light settings) to 12 s (576 k-points, spin-polarised, light settings) on 4 vCPUs (AMD EPYC), summing to 64 s.", "r²SCAN+rVV10 single point, 7 runs (spin-polarised, light settings): from 6 s (12 atoms, 242 k-points) to 30 s (24 atoms, 108 k-points) on 16 vCPUs (AMD EPYC), summing to 1.7 min.", "r²SCAN+rVV10 relaxation, 7 runs (spin-polarised): from 11 s (6 atoms, 363 k-points, 7 steps) to 92 s (24 atoms, 40 k-points, 7 steps) on 16 vCPUs, summing to 3.5 min.", "r²SCAN+rVV10 single point with band energies, 2 runs (6 atoms, 768 k-points, spin-polarised): 6 s (bands at 38 k-points) and 11 s (bands at 144 k-points) on 16 vCPUs (AMD EPYC).", "The learned potential PET-MAD, first guess at the structure, which DFT may not use (6 atoms): 17 s on 4 vCPUs (AMD EPYC).", "r²SCAN+rVV10 single point, 4 runs (6 atoms): from 9 s (576 k-points, light settings) to 19 s (576 k-points, spin-polarised, light settings) on 4 vCPUs (Intel Xeon), summing to 51 s.", "r²SCAN+rVV10 single point, 14 runs (spin-polarised): from 5 s (12 atoms, 288 k-points, light settings) to 11 min (48 atoms, 120 k-points) on 16 vCPUs, summing to 29 min.", "r²SCAN+rVV10 relaxation, 7 runs (spin-polarised): from 7 s (6 atoms, 1,024 k-points, 4 steps) to 11 min (60 atoms, 45 k-points, 8 steps) on 16 vCPUs, summing to 21 min.", "r²SCAN+rVV10 single point with band energies, 3 runs (24 atoms, 256 k-points, spin-polarised): from 17 s (bands at 19 k-points) to 70 s (bands at 62 k-points) on 16 vCPUs, summing to 1.8 min.", "The learned potential PET-OMat, relaxations of the shaken end members, with the choice of their supercell, 2 runs: 75 s (60 atoms) and 1.7 min (48 atoms) on 4 vCPUs (AMD EPYC).", "icet and the learned potential PET-OMat, search for a special quasirandom structure, and its relaxation to start DFT from, 2 runs: 2.8 min (60 atoms) and 3.1 min (48 atoms) on 4 vCPUs (AMD EPYC).", "r²SCAN+rVV10 relaxation, unconverged (48 atoms, 48 k-points, spin-polarised, 6 steps): 12 min on 16 vCPUs (Intel Xeon).", "Together these used 19 vCPU-hours.", "Its runs, timed or not, include those on its pure end members."]}}